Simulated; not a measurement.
{"formula": "Co2MnV3(PO4)6", "space_group": "P1", "property": "Bader charges", "method": {"name": "r²SCAN+U (U = 2.3 eV on Co, 1.7 eV on Mn and 1 eV on V), with Bader's analysis of the density", "program": "our DFT code", "known_error": "In our tests on over 100 crystals, our DFT code's and VASP's mean charges of an element differed by 0.01 e in the median, and by about 0.3 e at most, in perchlorates, where our DFT code's match a calculation with all the electrons."}, "notes": ["Sites are numbered by element in the order of the structure's list, and are given only where an element's atoms differ by 0.05 e or more.", "A Bader charge is not an oxidation state: in a salt it's usually smaller, and in an alloy it also counts how the atoms share the space.", "Our own script averages the atoms' charges, and gives any maximum of the density on a bond between two like atoms of a non-metal or metalloid to those atoms.", "The remaining notes are on the crystal's structure and ground state.", "In our tests on oxides, the gap in r²SCAN with a U missed measured ones by 0.5 eV on average, and was about as often too wide as too narrow.", "r²SCAN+U can choose the wrong magnetic order, or give one to a crystal that really has none.", "With a U, an order of the d orbitals can distort a crystal far more than it really does."], "caution": "The crystal's structure or ground state is in some doubt; see the notes after the results.", "structure": {"cell": {"a": 8.311, "b": 8.4, "c": 8.49, "alpha": 119.35, "beta": 90.56, "gamma": 118.74}, "sites": [["Co", "1a", 0, 0, 0], ["Co", "1a", 0.4968, 0.9961, 0.5009], ["Mn", "1a", 0.136, 0.7107, 0.8572], ["V", "1a", 0.3552, 0.2866, 0.6453], ["V", "1a", 0.6421, 0.7105, 0.3591], ["V", "1a", 0.8567, 0.2788, 0.1417], ["P", "1a", 0.0462, 0.7899, 0.543], ["P", "1a", 0.2501, 0.5009, 0.0433], ["P", "1a", 0.4556, 0.2122, 0.2556], ["P", "1a", 0.5387, 0.7904, 0.7523], ["P", "1a", 0.7503, 0.5003, 0.9594], ["P", "1a", 0.9506, 0.2007, 0.4555], ["O", "1a", 0.0108, 0.576, 0.3842], ["O", "1a", 0.0541, 0.8206, 0.7394], ["O", "1a", 0.0888, 0.3149, 0.0538], ["O", "1a", 0.1163, 0.1794, 0.5051], ["O", "1a", 0.1884, 0.6272, 0.0096], ["O", "1a", 0.2465, 0.977, 0.5683], ["O", "1a", 0.2591, 0.0559, 0.1027], ["O", "1a", 0.3193, 0.3871, 0.8845], ["O", "1a", 0.3814, 0.8207, 0.8174], ["O", "1a", 0.4113, 0.6744, 0.2403], ["O", "1a", 0.4418, 0.1765, 0.4195], ["O", "1a", 0.4912, 0.5611, 0.6817], ["O", "1a", 0.5112, 0.4472, 0.3313], ["O", "1a", 0.5556, 0.8244, 0.587], ["O", "1a", 0.5857, 0.3271, 0.7636], ["O", "1a", 0.6126, 0.1827, 0.1878], ["O", "1a", 0.6831, 0.6138, 0.1207], ["O", "1a", 0.7373, 0.957, 0.909], ["O", "1a", 0.752, 0.0129, 0.4316], ["O", "1a", 0.8116, 0.3726, 0.989], ["O", "1a", 0.8868, 0.8221, 0.5044], ["O", "1a", 0.9108, 0.6857, 0.9468], ["O", "1a", 0.9452, 0.1659, 0.2593], ["O", "1a", 0.9783, 0.4112, 0.6077]], "relaxed_in": "r²SCAN+U (U = 2.3 eV on Co, 1.7 eV on Mn and 1 eV on V)", "starting_structure": "a calculated one from the Materials Project"}, "values": {"mean_charges_e": {"Co": 1.52, "Mn": 1.99, "V": 2.24, "P": 3.9, "O": -1.47}, "charges_of_unlike_sites_e": {"V1": 2.32, "V2": 2.31, "V3": 2.1, "O1": -1.52, "O2": -1.45, "O3": -1.49, "O4": -1.39, "O5": -1.47, "O6": -1.47, "O7": -1.52, "O8": -1.43, "O9": -1.48, "O10": -1.46, "O11": -1.46, "O12": -1.43, "O13": -1.39, "O14": -1.46, "O15": -1.45, "O16": -1.49, "O17": -1.44, "O18": -1.5, "O19": -1.46, "O20": -1.5, "O21": -1.43, "O22": -1.47, "O23": -1.49, "O24": -1.53}, "mean_basin_volumes_Å3": {"Co": 10.8, "Mn": 7.7, "V": 7.1, "P": 2.8, "O": 14.9}}, "ground_state": {"method": "r²SCAN+U", "program": "our DFT code", "energy_above_hull_meV_per_atom": 28, "magnetic_order": "ferromagnetic", "kind_of_order_is_decided_in_this_method": false}, "notes_on_the_results": {"notes": ["The remaining notes are on the crystal's structure and ground state.", "The crystal's relaxation began in space group R3 with 36 atoms in the primitive cell, and didn't keep that symmetry.", "The magnetic order is undecided, since the lowest states are too close to rank with confidence.", "The gap depends on the order: in r²SCAN+U and on the same k-points, another state, with opposed spins and no net moment, has a gap that is 0.09 eV wider."]}, "run_times": {"this_property": ["Our DFT code, r²SCAN+U single point with Bader charges (36 atoms, 144 k-points, spin-polarised): 6.9 min on 16 vCPUs (AMD EPYC)."]}}